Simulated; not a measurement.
{"formula": "PdB2O4", "space_group": "I-42d", "property": "large polarons", "method": {"name": "r²SCAN, by Fröhlich's model and Feynman's solution of it, from the band masses, the Born charges and the vibrations at Γ", "program": "dft", "known_error": "In our tests on six simple semiconductors and halides, the electrons' coupling lay within 20% of the value that follows from measurements in five (listed by Devreese, arXiv:cond-mat/0004497) and was half of it in CuCl (whose measured phonon we took from memory), and holes, edges of d or f bands and compounds of Pb, Bi or Po weren't tested."}, "notes": ["Masses are in electron masses, at the polar phonons' energy from each band edge, and α is the Fröhlich coupling. The model leaves out short-range forces, which can trap a carrier whatever its α.", "Here k is in the reciprocal vectors of the cell that is given.", "The remaining notes are on the crystal's structure and ground state.", "In our tests on compounds of Rh, Ir, Pd, Pt or Au with oxygen or a halogen, the gap in r²SCAN was typically 30 to 50% narrower than HSE06's, which may itself be too wide."], "caution": "Some of these results are doubtful; see the notes after them.", "structure": {"cell": {"a": 11.685, "c": 5.709}, "sites": [["Pd", "4a", 0, 0, 0], ["Pd", "8d", 0.4196, 0.25, 0.125], ["B", "8d", 0.9992, 0.25, 0.125], ["B", "16e", 0.1483, 0.6846, 0.4465], ["O", "8d", 0.2487, 0.25, 0.125], ["O", "8d", 0.5893, 0.25, 0.125], ["O", "16e", 0.0698, 0.6625, 0.248], ["O", "16e", 0.0736, 0.1872, 0.2913]], "relaxed_in": "r²SCAN", "starting_structure": "a measured one from the Crystallography Open Database"}, "values": {"electron_frohlich_coupling": 1.11, "electron_polaron_binding_meV": 133, "electron_polaron_mass_m_e": 1.9, "hole_frohlich_coupling": 1.98, "hole_polaron_binding_meV": null, "hole_polaron_mass_m_e": null, "mean_longitudinal_polar_phonon_meV": 118}, "ground_state": {"method": "r²SCAN", "program": "dft", "energy_above_hull_meV_per_atom": 0, "magnetic_order": "none"}, "notes_on_the_results": {"notes": ["ε∞ is 4.16 and ε₀ is 6.41, and 1/ε∞ − 1/ε₀, as a mean over directions, is 0.0843. The longitudinal polar modes that screen most lie between 53 and 146 meV.", "Electrons, at Γ: the conductivity mass is 1.5, and α uses ⟨√m⟩² = 1.4. Summed over the polar modes, α is 1.11, and with a mean phonon of 118 meV the length √(ħ/2mω) is 4.8 Å. That is only a few atomic spacings, so the model's values are rough. The polaron is bound by 133 meV, and its mass is 1.9. With the band's anisotropy, the coupling adds to the polaron's mass, to first order, as α = 1.25 would in a round band. By direction and band, the masses run from about 0.92 to 4.5 or more, so one mass stands for them only roughly.", "Holes, at a point near k = (0, 0, 0.37): the conductivity mass is 6.3, and α uses ⟨√m⟩² = 4.6. Summed over the polar modes, α is 1.98, and with a mean phonon of 119 meV the length √(ħ/2mω) is 2.6 Å. The polaron is bound by 241 meV, and its mass is 9.2. The polaron's binding and mass count as no value, and α is rough, since the length is too short for a model that treats the crystal as a continuum.", "Each band within 0.12 eV of an edge is calculated out to 0.4 Å⁻¹ from it, and interpolated smoothly between the calculated directions. The conductivity mass is from the carriers' mean squared speed in those bands, by Boltzmann's weights. Their kT is set to two fifths of the phonons' energy, so that a parabolic band's current would be carried at that energy.", "For the coupling and the range of masses, a band is taken as a parabola in each direction, which understates α and the polaron's mass where it flattens further out. Where it doesn't reach the phonons' energy, the parabola is fitted where it comes nearest to that, and is rough. In the coupling, a split-off band counts by its Boltzmann factor at 300 K, or is left out if it's over 0.04 eV away and flat in some direction. A polaron's mass is the conductivity mass times the factor that Feynman's whole solution gives for the ellipsoid that best fits its band.", "With so narrow a calculated gap, ε∞ and a light band's mass can be far off, and the polarons' values with them."]}, "run_times": {"this_property": ["r²SCAN DFPT Γ-point phonons, permittivity and Born charges with their ground state (42 atoms, 81 k-points, further k-points of its own for the field's response): 5.7 min on 16 vCPUs (AMD EPYC).", "r²SCAN single point with band energies, 2 runs (42 atoms, 24 k-points, bands at 49 k-points): 29 to 36 s each on 16 vCPUs (AMD EPYC).", "Together these used 1.8 vCPU-hours."]}}